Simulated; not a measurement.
{"formula": "Y6In2C", "space_group": "Fm-3m", "property": "surface energy and work function", "of": {"face": "(1 1 1)", "termination": "Y3In, with C at 1.39 Å beneath it as cut"}, "method": {"name": "r²SCAN on a slab", "program": "dft", "known_error": "In our r²SCAN tests on four faces of Fe and Ni, work functions were 0.25 to 1.0 eV too low, and Fe's mean surface energy matched measurement; other magnets' are untested."}, "notes": ["The slab was started in the crystal's magnetic order, and no other was tried at the face.", "The surface stress is rough: in our test on one face of a metal, it went from 0.8 to 1.9 N/m with the mesh and the thickness.", "The cut breaks 14.4 Y–In (3.47 Å) and 14.4 Y–Y (3.54 Å) bonds per nm², for the two new faces together.", "The slab is bare and stoichiometric. A learned potential (PET-OMat) chose its cut and starting positions, from which r²SCAN relaxed it. A reconstruction may have been missed, and no other thickness was tried."], "caution": "Some of these results are doubtful; see the notes after them.", "structure": {"cell": {"a": 9.813}, "sites": [["Y", "24e", 0.2448, 0, 0], ["In", "8c", 0.25, 0.25, 0.25], ["C", "4a", 0, 0, 0]], "relaxed_in": "r²SCAN", "starting_structure": "a calculated one from the Alexandria database", "slab": {"atoms": 18, "thickness_A": 11.3, "surface_cell": {"a": 6.94, "b": 6.94, "gamma": 120.0}}}, "values": {"surface_energy_J_per_m2": 0.94, "work_function_eV": 3.47, "tensile_surface_stress_averaged_over_directions_N_per_m": 1.1, "outer_atoms_move_out_from_slab_middle_A": {"Y": 0.05, "In": -0.15}}, "ground_state": {"method": "r²SCAN", "program": "dft", "energy_above_hull_meV_per_atom": 16, "magnetic_order": "ferromagnetic", "kind_of_order_is_decided_in_this_method": false}, "notes_on_the_results": {"notes": ["The final run lies 0.02 J/m² below the end of the relaxation, so it may be in another state of its spins or orbitals, in which the atoms weren't relaxed.", "The final run leaves forces of up to 0.11 eV/Å, so the moves are rough.", "The remaining notes are on the crystal's structure and ground state.", "DFT often gives a metal weak moments that the real one lacks, so this one's may not be real."]}, "run_times": {"this_property": ["The learned potential PET-OMat, first guess at the structure, which DFT may not use (9 atoms): 21 s on 4 vCPUs (Intel Xeon).", "The learned potential PET-OMat, screening and relaxations of candidate slabs, 3 runs (at most 96 atoms): from 37 s (1 face) to 72 s (7 faces) on 16 vCPUs, summing to 2.7 min.", "r²SCAN relaxation in a fixed cell, 3 runs (spin-polarised, cell with vacuum): from 44 s (18 atoms, 36 k-points, 5 steps) to 2.6 min (27 atoms, 36 k-points, 6 steps) on 16 vCPUs, summing to 4.5 min.", "r²SCAN single point, 6 runs (spin-polarised): from 19 s (18 atoms, 64 k-points, cell with vacuum) to 3.7 min (27 atoms, 64 k-points, cell with vacuum) on 16 vCPUs, summing to 8.8 min.", "r²SCAN single point (9 atoms, 768 k-points, spin-polarised): 10 min on 4 vCPUs (Intel Xeon).", "Together these used 5.0 vCPU-hours.", "These runs were for 3 cuts of its faces together."]}}